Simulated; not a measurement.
{"formula": "SbAsP2", "space_group": "Cm", "property": "orbital make-up of the electronic states", "method": {"name": "r²SCAN+rVV10, with Löwdin's projections of the states", "program": "our DFT code", "known_error": "In our tests on 61 crystals, our DFT code and VASP agreed within 0.05 eV on a centre and 1 point on a share nine times in ten, but another choice of orbitals often changes a share by 10 to 60% of itself, and typically moves a centre by 0.1 eV, or by 0.3 for an early metal's d and 0.7 for a metal's p."}, "notes": ["Our DFT code projects the states on free atoms' orbitals, made orthogonal by Löwdin's method, and our own script averages over energy, so counts and shares are approximate.", "A shell's centre is the mean energy of the middle 80% of its filled states, over all its element's atoms, and its marks are the means around their 10% and 90% points. Its count includes its share of the bonds, so a formally empty shell has one too.", "Energies are from the valence-band top, and states are counted down to −17 eV. A shell may have gaps between its marks, so its centre is a mean and needn't be a level. Weight in a distant band can pull a mark far out, and the centre too.", "The shares of the highest filled and the lowest empty state are means over any states that are degenerate with them. Those within 0.3 eV can differ, since a flatter band nearby can outweigh that state.", "The rest of the states lies in shells that aren't named, such as most elements' outer s, or in no orbital, as between the atoms.", "These states are calculated without spin–orbit coupling, which would split Sb 5p."], "caution": "The crystal's structure or ground state is in some doubt; see the notes after the results.", "values": {"filled_shells": {"Sb 5s": {"electrons_per_atom": 1.8, "centre_eV": -9.14, "lower_mark_eV": -13.0, "upper_mark_eV": -3.1}, "Sb 5p": {"electrons_per_atom": 2.9, "centre_eV": -3.91, "lower_mark_eV": -10.0, "upper_mark_eV": -1.3}, "As 4s": {"electrons_per_atom": 1.8, "centre_eV": -10.96, "lower_mark_eV": -14.3, "upper_mark_eV": -4.4}, "As 4p": {"electrons_per_atom": 3.2, "centre_eV": -3.86, "lower_mark_eV": -9.1, "upper_mark_eV": -1.3}, "P 3p": {"electrons_per_atom": 3.4, "centre_eV": -4.21, "lower_mark_eV": -10.0, "upper_mark_eV": -1.4}}, "shares_within_0.3_eV_of_the_valence_band_top_percent": {"P 3p": 35, "As 4p": 26, "Sb 5p": 21, "As 4s": 4, "Sb 5s": 4, "the rest": 11}, "shares_within_0.3_eV_of_the_conduction_band_bottom_percent": {"As 4p": 32, "P 3p": 31, "Sb 5p": 15, "Sb 5s": 7, "As 4s": 3, "the rest": 11}, "shares_of_the_highest_filled_state_percent": {"P 3p": 42, "As 4p": 28, "Sb 5p": 13, "Sb 5s": 5, "As 4s": 2, "the rest": 11}, "shares_of_the_lowest_empty_state_percent": {"As 4p": 41, "P 3p": 30, "Sb 5s": 10, "Sb 5p": 7, "As 4s": 1, "the rest": 11}}, "structure": {"cell": {"a": 11.224, "b": 3.666, "c": 4.533, "beta": 91.51}, "sites": [["Sb", "2a", 0, 0, 0], ["As", "2a", 0.2317, 0, 0.1912], ["P", "2a", 0.5307, 0, 0.6198], ["P", "2a", 0.7229, 0, 0.5332]], "relaxed_in": "r²SCAN+rVV10", "starting_structure": "a calculated one from the Alexandria database"}, "ground_state": {"method": "r²SCAN+rVV10", "program": "our DFT code", "energy_above_hull_meV_per_atom": 69, "magnetic_order": "none"}, "notes_on_the_results": {"notes": ["The remaining notes are on the crystal's structure and ground state.", "In r²SCAN+rVV10, a gap as narrow as this crystal's is often half the real one, or less."]}, "run_times": {"this_property": ["Our DFT code, r²SCAN+rVV10 single point with density of states (4 atoms, 567 k-points, 3,072-point k-mesh for the density of states): 27 s on 16 vCPUs (AMD EPYC)."]}}